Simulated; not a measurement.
{"formula": "Nb12ZnIn3", "space_group": "Pmmm", "property": "relaxed structure and formation energy", "method": {"name": "r²SCAN", "program": "dft", "known_error": "On alloys and other crystals with few anions or none in our tests, it missed measured formation enthalpies by 0.05 eV per atom and volumes by 1.5% on average. Its competing phases and elements may have used any of our builds. Put on one zero, their energies agreed within 0.13 meV per atom in nine of ten, but about one magnetic run in fifty ended in another state."}, "notes": ["A learned potential took the relaxation's first steps, and DFT finished it. No distortion of lower symmetry was looked for, except any that an order of spins or orbitals brings, so the crystal may be unstable against one.", "The hull is built from a list of measured and predicted phases of these elements, in the same method. Most of those were relaxed by a learned potential and then loosely by DFT, which in a few left the potential's cell as it was.", "In our tests the cohesive energies of 22 transition metals missed by 0.4 eV per atom on average, and a compound carries its elements' errors in proportion.", "The states at the Fermi level are averaged over about 0.1 eV.", "A label such as Nb1 counts that element's sites, in the structure's order.", "The formation energy is relative to bcc Nb, hcp Zn and tetragonal In.", "Our list of phases has no other structure of this formula, so none was compared."], "structure": {"cell": {"a": 5.267, "b": 5.269, "c": 10.546}, "sites": [["Nb", "2i", 0.2602, 0, 0], ["Nb", "2j", 0.2447, 0, 0.5], ["Nb", "2r", 0, 0.5, 0.1195], ["Nb", "2r", 0, 0.5, 0.3717], ["Nb", "4v", 0.5, 0.253, 0.2422], ["Zn", "1f", 0.5, 0.5, 0], ["In", "1h", 0.5, 0.5, 0.5], ["In", "2q", 0, 0, 0.2495]], "relaxed_in": "r²SCAN", "before_relaxation": {"source": "a calculated one from the Alexandria database", "space_group": "Pmmm", "cell": {"a": 5.306, "b": 5.309, "c": 10.582}, "sites": [["Nb", "2i", 0.2586, 0, 0], ["Nb", "2j", 0.2465, 0, 0.5], ["Nb", "2r", 0, 0.5, 0.121], ["Nb", "2r", 0, 0.5, 0.3724], ["Nb", "4v", 0.5, 0.2517, 0.2427], ["Zn", "1f", 0.5, 0.5, 0], ["In", "1h", 0.5, 0.5, 0.5], ["In", "2q", 0, 0, 0.2499]]}}, "values": {"formation_energy_eV_per_atom": -0.038, "energy_above_hull_meV_per_atom": 49, "cohesive_energy_eV_per_atom": 5.4, "band_gap_eV": 0.0, "states_at_fermi_level_per_eV_per_atom": 1.28, "unenhanced_sommerfeld_coefficient_mJ_per_K2_per_mol_of_atoms": 3.02, "density_g_per_cm3": 8.65, "volume_Å3_per_atom": 18.29, "magnetic_order": "none", "dimensions_of_bonding": 3, "is_polar": false, "nearest_neighbours_Å": {"Nb–Nb": 2.52, "Nb–Zn": 2.87, "Nb–In": 2.93}, "neighbours": {"Nb1 and Nb3": "10 Nb (2 at 2.52 to 2.74 and 8 at 3.15 to 3.23 Å), 2 Zn at 2.92 Å and 2 In at 2.97 Å", "Nb2 and Nb4": "10 Nb (2 at 2.58 to 2.71 and 8 at 3.23 to 3.31 Å) and 4 In at 2.93 to 2.96 Å", "Nb5": "10 Nb (2 at 2.60 to 2.67 and 8 at 3.15 to 3.31 Å), 1 Zn at 2.87 Å and 3 In (2 at 2.95 and 1 at 3.01 Å)", "Zn": "12 Nb (4 at 2.87 and 8 at 2.92 Å) [icosahedron]", "In1": "12 Nb (8 at 2.96 and 4 at 3.01 Å) [icosahedron]", "In2": "12 Nb at 2.93 to 2.97 Å [icosahedron]"}, "lowest_mixture_of_other_formulas": [{"formula": "Nb3In", "space_group": "P4/mmm", "share_of_atoms": 0.75, "formation_energy_eV_per_atom": -0.085, "structure_is_from": "Alexandria"}, {"formula": "Nb", "share_of_atoms": 0.134}, {"formula": "Nb6Zn7", "space_group": "R-3m", "share_of_atoms": 0.116, "formation_energy_eV_per_atom": -0.204, "structure_is_from": "the Materials Project"}], "energy_above_that_mixture_meV_per_atom": 49}, "notes_on_the_results": {"notes": ["No lower state came from starting with parallel or opposed spins."]}, "run_times": {"relaxation_and_ground_state": ["The learned potential PET-MAD, first guess at the structure, which DFT may not use (16 atoms): 12 s on 4 vCPUs (Intel Xeon).", "r²SCAN single point, 2 runs (16 atoms): 20 s (144 k-points, light settings) and 39 s (36 k-points, spin-polarised) on 4 vCPUs (Intel Xeon).", "r²SCAN single point, 13 runs (16 atoms): from 10 s to 37 s (both of those: 144 k-points, spin-polarised, light settings) on 16 vCPUs, summing to 4.4 min.", "r²SCAN relaxation (16 atoms, 144 k-points, 5 steps): 14 s on 16 vCPUs (Intel Xeon).", "r²SCAN single point with band energies (16 atoms, 168 k-points, bands at 162 k-points): 26 s on 16 vCPUs (Intel Xeon).", "Together these used 86 vCPU-minutes."]}}